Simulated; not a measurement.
{"step": "CHNH* → HCN* + H*", "face": "TiSi(210)", "about": "Part of a network of reactions for the thermal atomic layer deposition of TiSi on itself. The slab was cut from the crystal at rev-vdW-DF2's lattice (a = 6.520, b = 3.632, c = 4.994 Å), and is 8.2 Å thick, with its lowest 56% of atoms held and Si outermost. In rev-vdW-DF2 it had the lowest surface energy of 38 endings of 9 low-index faces that aren't polar, each in its smallest cell, at chemical potentials midway between those of the film's equilibria with its two neighbouring solids. In rev-vdW-DF2's tests of this slab with Cl, CO and an adatom, a finer k-mesh than the energies' moved an energy of adsorption by up to 0.005 eV (0.3%), a wider cell (where the site was the same) by 0.006 eV (0.4%), and more held layers by 0.03 eV (1.6%), where the percentages are of those energies' mean size.", "method": "Plane-wave PAW DFT in our DFT code. rev-vdW-DF2 made the structures and vibrations, from starts that learned potentials proposed, and r²SCAN+rVV10, optB88-vdW and RPBE are single points on those structures. optB88-vdW is close kin to rev-vdW-DF2, so their agreement shows little, and RPBE has no dispersion, so it binds large fragments too weakly. A star marks what is adsorbed. Each fragment is alone in its cell on a clean face, where a film that grows is crowded and rough. Energies are electronic, with no zero-point energy unless they say so. The slab is Ti32Si32, with its lowest 36 atoms held, in a cell of 0.97 nm² by 22.5 Å, with a dipole correction. Its k-mesh is 2×2 shifted for structures and 3×3 shifted for energies, which are extrapolated from a Gaussian smearing of 0.2 eV. Each energy had a search for lower electronic states. rev-vdW-DF2's also tested for a magnet, and the other methods have spin only where it found one. Wavenumbers are with the slab held still, so by the reduced mass the stretch of a bond to one of its atoms is too low, by up to about half where that atom is much the lighter. Reactants and products are each at their lowest found, and apart, from runs that aren't among those timed here. Atoms count as bonded within 1.22 times the sum of their covalent radii plus 0.1 Å, and hollows of different stacking aren't told apart.", "search": "The learned potential PET-MAD began 18 scans and 40 guesses with the bonds half made, and refined the lowest, which it also tried at 24 other places. Another learned potential climbed from 32 copies of the lowest tops. DFT tried 3 of the lowest paths, and a lower one may exist. Moves between sites and conformers are taken to be faster than the step. One calculator jumped between all these structures, which is the likely cause of any warning on its trajectory's energy.", "known_errors": ["Against 15 barriers of small molecules on Ru, Rh, Ir and NiAl, derived from measurements (three are those of functionals that match molecular beams, one of them RPBE), the mean absolute error was 0.41 eV (46% of the mean size) in rev-vdW-DF2, 0.50 (55%) in r²SCAN+rVV10, 0.35 (39%) in optB88-vdW and 0.16 (18%) in RPBE. On average rev-vdW-DF2 put the 7 from the gas 0.56 eV (77%) too low, the 5 splittings on the surface 0.29 eV (31%) too low and the 3 recombinations 0.28 eV (22%) too high. In rev-vdW-DF2, 29 differences between them of over 0.2 eV (0.87 on average) were 58% off, and 86% had the right sign. So rev-vdW-DF2 missed our pass mark (0.2 eV and 25%, with differences under 50% off and 85% right in sign). RPBE met it. Trends between faces are barely tested. No measured case had a halogen, a precursor or a large ligand, or was on Mo or a silicide.", "A random 162 steps were searched again on PET-MAD alone, about three times as hard and from another seed. In rev-vdW-DF2 its top was over 0.1 eV lower (about 14% of a typical barrier) in 24, and that much higher in 11. Only 10 of the lower ones were converged saddles that lead to the products, and those were at most 0.5 eV lower.", "As a test of the program alone, VASP made r²SCAN+rVV10 single points on the same structures for 1099 steps of smaller fragments without spin. Its barriers differed from our DFT code's by a mean 0.004 eV (0.6% of their mean size), and by at most 0.03."], "outcome": "The top is a saddle that was converged on DFT's forces, with a negative curvature along its mode. DFT relaxations from its two sides gave the structures before and after it. Those could stop at 0.05 eV/Å, so either may be a shelf and no true minimum.", "top_above_the_reactants_eV": {"rev-vdW-DF2": 1.25, "r²SCAN+rVV10": 1.34, "optB88-vdW": 1.34, "RPBE": 1.35, "range": "0.10 eV, 8% of their mean size (0.09 eV without RPBE)"}, "reaction_energy_eV": {"rev-vdW-DF2": 0.05, "r²SCAN+rVV10": 0.06, "optB88-vdW": 0.1, "RPBE": 0.24, "range": "0.19 eV, 169% of their mean size (0.05 eV without RPBE)", "signs": "agree"}, "rates": {"about": "By transition-state theory, at kT/h over the highest in free energy of the top and the two sides, with no tunnelling, diffusion or count of equivalent paths. Where two fragments meet, a constant is per site, and is to be multiplied by both coverages. The adsorbate's atoms vibrate harmonically on a rigid slab, with imaginary modes and those under 50 cm⁻¹ raised to that, which understates the entropy of what is loosely bound.", "°C": [200, 300, 400], "forward": {"rev-vdW-DF2_zero_point_change_to_the_top_eV": -0.22, "rev-vdW-DF2_prefactor_over_the_top_at_300_°C_per_s": "1.1e+13", "log10_rate_constant_per_s": {"rev-vdW-DF2": [2.0, 4.0, 5.4], "r²SCAN+rVV10": [1.0, 3.1, 4.7], "optB88-vdW": [1.0, 3.2, 4.7], "RPBE": [0.9, 3.1, 4.7], "range": [1.1, 0.9, 0.7], "range_without_RPBE": [1.0, 0.9, 0.7]}}, "backward": {"rev-vdW-DF2_zero_point_change_to_the_top_eV": -0.06, "rev-vdW-DF2_prefactor_over_the_top_at_300_°C_per_s": "1.2e+13", "log10_rate_constant_per_s": {"rev-vdW-DF2": [0.9, 3.1, 4.6], "r²SCAN+rVV10": [0.0, 2.3, 4.0], "optB88-vdW": [0.5, 2.7, 4.3], "RPBE": [1.9, 3.9, 5.3], "range": [1.9, 1.6, 1.3], "range_without_RPBE": [0.9, 0.8, 0.6]}}}, "in_rev-vdW-DF2": {"apart": {"CHNH*": "C to 1 Si and 1 Ti; N to 2 Ti", "HCN*": "C to 1 Si and 2 Ti; N to 1 Si and 2 Ti", "H*": "H to 1 Si and 2 Ti"}, "along_the_path": {"before": {"eV_against_the_top_on_the_structures_mesh": -0.93, "parting_N3–H4_Å": 1.03, "bonded": "C to 1 Si and 2 Ti; N to 1 Si and 2 Ti"}, "top": {"eV_against_the_top_on_the_structures_mesh": 0.0, "parting_N3–H4_Å": 1.46, "bonded": "C to 1 Si and 2 Ti; N to 1 Si and 2 Ti; H to 1 Ti"}, "after": {"eV_against_the_top_on_the_structures_mesh": -0.99, "parting_N3–H4_Å": 2.5, "bonded": "C to 1 Si and 2 Ti; N to 1 Si and 2 Ti; H to 1 Si and 2 Ti"}}, "at_the_top": {"bonds_to_the_slab_Å": {"C1–Si(s)": [1.89], "C1–Ti(s)": [2.24, 2.36], "N3–Ti(s)": [2.05, 2.15], "N3–Si(s)": [2.16], "H4–Ti(s)": [1.87]}, "own_bonds_Å": {"C1–H2": 1.1, "C1–N3": 1.43}, "bader_charge_e": -1.88, "bader_charges_e": {"C1": -0.72, "H2": 0.06, "N3": -1.14, "H4": -0.08}, "work_function_eV": {"clean": 4.59, "with_it": 4.43}, "d_band_centre_of_the_bonded_atoms_when_clean_eV": 1.03, "largest_move_of_a_slab_atom_Å": 0.34, "wavenumbers_cm-1": "1307i 227 319 376 432 546 704 730 965 1085 1354 2958", "structure_Å": "C1 0.00 0.00 0.98; H2 0.54 -0.10 1.93; N3 -1.27 -0.64 0.85; H4 -1.18 -2.09 0.68; Ti(s) -0.25 -1.38 -0.77; Ti(s) 1.66 1.01 -0.37; Si(s) -0.93 1.31 -0.02; Ti(s) -3.00 -0.08 -0.30"}}, "run_times": ["a search for a fragment's poses with the learned potential PET-MAD (68 atoms): 117 s on 16 vCPUs (AMD EPYC).", "a search for a step's saddles with the learned potential PET-MAD (68 atoms): 942 s on 16 vCPUs (Intel Xeon).", "rev-vdW-DF2 search for a saddle and its ends in our DFT code, with the learned potential PET-MAD choosing the steps (68 atoms): 797 s on 16 vCPUs (Intel Xeon).", "rev-vdW-DF2 relaxation of a slab in our DFT code (64 atoms): 52 s on 16 vCPUs (Intel Xeon).", "rev-vdW-DF2 single point on a slab in our DFT code, with a search for lower electronic states, 3 runs (64 to 68 atoms): 15 to 651 s each on 16 vCPUs (AMD EPYC, Intel Xeon).", "r²SCAN+rVV10 single point on a slab in our DFT code, with a search for lower electronic states, 2 runs (64 to 68 atoms): 220 to 273 s each on 16 vCPUs (Intel Xeon).", "optB88-vdW single point on a slab in our DFT code, with a search for lower electronic states, 2 runs (64 to 68 atoms): 37 to 51 s each on 16 vCPUs (Intel Xeon).", "RPBE single point on a slab in our DFT code, with a search for lower electronic states, 2 runs (64 to 68 atoms): 58 to 77 s each on 16 vCPUs (Intel Xeon).", "searches for saddles and their ends with a learned potential, and not DFT (68 atoms): 25 s on one shared H100.", "rev-vdW-DF2 force constants of an adsorbate by finite differences in our DFT code (68 atoms): 747 s on 16 vCPUs (Intel Xeon)."]}